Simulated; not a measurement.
{"formula": "K3NaZr2Te6", "space_group": "C2/m", "property": "band gap", "method": {"name": "HSE06, without phonons or spin–orbit coupling, but for the values that name the coupling", "program": "dft", "known_error": "In our tests on 150 semiconductors to which it gave 1 to 4 eV, HSE06 missed the measured gap by 0.3 eV on average, and was up to about 1 eV too narrow in ionic ones."}, "notes": ["The change that spin–orbit coupling makes to the gap is from HSE06 made self-consistent with it.", "In our tests on 16 gaps under 4 eV, HSE06 with the coupling was 0.2 eV narrower than measured on average, and it can be 1 eV narrower in an ionic crystal.", "Coordinates of k are in the reciprocal axes of the conventional cell."], "values": {"band_gap_eV": 1.5, "gap_type": "indirect", "valence_top_at": "Γ", "conduction_bottom_at": "zone-boundary point k = (0, 1, 0)", "least_direct_gap_eV": 1.78, "least_direct_gap_at": "Γ", "band_gap_with_spin_orbit_eV": 1.22, "least_direct_gap_with_spin_orbit_eV": 1.5}, "structure": {"cell": {"a": 7.567, "b": 13.126, "c": 8.405, "beta": 107.47}, "sites": [["K", "2a", 0, 0, 0], ["K", "4g", 0, 0.3444, 0], ["Na", "2d", 0, 0.5, 0.5], ["Zr", "4h", 0, 0.169, 0.5], ["Te", "4i", 0.2093, 0, 0.7003], ["Te", "8j", 0.2511, 0.1795, 0.293]], "relaxed_in": "r²SCAN+rVV10", "starting_structure": "a calculated one from the Open Quantum Materials Database"}, "ground_state": {"method": "r²SCAN+rVV10", "program": "dft", "energy_above_hull_meV_per_atom": 0, "band_gap_eV": 1.14, "band_gap_with_spin_orbit_eV": 0.89, "magnetic_order": "none"}, "run_times": {"this_property": ["HSE06 single point with band energies (12 atoms, 36 k-points, bands at 5 k-points): 39 s on 16 vCPUs (Intel Xeon).", "HSE06 single point (12 atoms, 12 k-points): 12 s on 16 vCPUs (Intel Xeon).", "HSE06+SOC single point (12 atoms, 12 k-points): 79 s on 16 vCPUs (Intel Xeon).", "Together these used 35 vCPU-minutes."]}}